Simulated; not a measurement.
{"formula": "Ni2AgGa2", "space_group": "P4/mbm", "property": "orbital make-up of the electronic states", "method": {"name": "r²SCAN, with Löwdin's projections of the states", "program": "our DFT code", "known_error": "In our tests on 61 crystals, our DFT code and VASP agreed within 0.05 eV on a centre and 1 point on a share nine times in ten, but another choice of orbitals often changes a share by 10 to 60% of itself, and typically moves a centre by 0.1 eV, or by 0.3 for an early metal's d and 0.7 for a metal's p."}, "notes": ["Our DFT code projects the states on free atoms' orbitals, made orthogonal by Löwdin's method, and our own script averages over energy, so counts and shares are approximate.", "A shell's centre is the mean energy of the middle 80% of its filled states, over all its element's atoms, and its marks are the means around their 10% and 90% points. Its count includes its share of the bonds, so a formally empty shell has one too.", "Energies are from the Fermi level, and states are counted down to −12 eV, or −17 for Ga 4s and Ga 4p. A shell may have gaps between its marks, so its centre is a mean and needn't be a level. Weight in a distant band can pull a mark far out, and the centre too.", "Densities of states are of both spins, and are converged to about 5%, except beside narrow peaks and in dips. Those at the Fermi level are averaged over about 0.1 eV, so beside a steep edge they take in its tail.", "The rest of the states lies in shells that aren't named, such as most elements' outer s, or in no orbital, as between the atoms. Most metals' empty p shells aren't projected on, so their neighbours' counts and shares take in part of that weight."], "values": {"filled_shells": {"Ni 3d": {"electrons_per_atom": 8.9, "centre_eV": -1.95, "lower_mark_eV": -3.5, "upper_mark_eV": -1.0}, "Ag 4d": {"electrons_per_atom": 9.8, "centre_eV": -5.26, "lower_mark_eV": -6.4, "upper_mark_eV": -3.6}, "Ga 4s": {"electrons_per_atom": 1.2, "centre_eV": -7.45, "lower_mark_eV": -10.4, "upper_mark_eV": -3.3}, "Ga 4p": {"electrons_per_atom": 2.5, "centre_eV": -4.13, "lower_mark_eV": -8.3, "upper_mark_eV": -0.9}}, "states_at_the_fermi_level_per_eV_per_atom": 0.44, "mean_states_per_eV_per_atom_in_ranges_from_the_fermi_level": {"−1.5 to 0 eV": 0.85, "−0.3 to 0 eV": 0.44, "0 to 0.3 eV": 0.33, "0 to 1.5 eV": 0.23}, "shares_at_the_fermi_level_percent": {"Ni 3d": 59, "Ga 4p": 27, "Ga 4s": 3, "Ag 4d": 2, "the rest": 10}, "states_at_the_fermi_level_per_eV_per_atom_of_its_element": {"Ni 3d": 0.64, "Ag 4d": 0.041, "Ga 4s": 0.035, "Ga 4p": 0.29}}, "structure": {"cell": {"a": 6.969, "c": 2.739}, "sites": [["Ni", "4g", 0.1483, 0.6483, 0], ["Ag", "2b", 0, 0, 0.5], ["Ga", "4h", 0.3545, 0.8545, 0.5]], "relaxed_in": "r²SCAN", "starting_structure": "a calculated one from the Alexandria database"}, "ground_state": {"method": "r²SCAN", "program": "our DFT code", "energy_above_hull_meV_per_atom": 89, "magnetic_order": "none"}, "notes_on_the_results": {"notes": ["Within 1.5 eV of the Fermi level the density of states, per eV and atom and averaged over about 0.1 eV, is highest (2.82) at the lower end of that range. Within 1.5 eV of the Fermi level it is lowest (0.18) at +1.35 eV."]}, "run_times": {"this_property": ["Our DFT code, r²SCAN single point with density of states (10 atoms, 325 k-points, 2,400-point k-mesh for the density of states): 20 s on 16 vCPUs (Intel Xeon)."]}}